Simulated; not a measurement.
{"film": "amorphous In–Zn oxide (In:Zn = 1:5)", "defect": "an oxygen vacancy", "method": "Plane-wave PAW DFT in VASP 6.6.1, with the potentials In_d, Ga_d_GW, Zn, O and H, at 450 eV, in a periodic amorphous cell of about 72 metal atoms, made self-consistent at the one k-point (¼, ¼, ¼). Each run begins with a rough one in PBEsol, which in a charged cell gives a BRMIX warning, as it starts from neutral atoms. Every run is a single point at a structure that r²SCAN relaxed in our DFT code, in a cell that a learned potential had quenched. A defect's structure is a minimum from a search about one site. It needn't be the lowest there, nor its charge the stable one. The cell has one defect for about 100 O, and a uniform background cancels any charge. Its O are matched to the perfect film's by the least movement, which also names any vacant site, and a distance from the defect is from the nearest of that site and its H. r²SCAN and LAK are meta-GGAs, and HSE06 is a screened hybrid. A quadrupole coupling, as NMR sees it, is C_Q = eQV_zz/h, where V_zz is the largest principal value in size of the electric field gradient at the nucleus, with the atoms at rest and no spin. η is that tensor's asymmetry, from 0 to 1, and near 1 the sign of C_Q means little. Q is 2.85783 for ²H, −25.58 for ¹⁷O, 772 for ¹¹⁵In, 107 for ⁷¹Ga and 122 for ⁶⁷Zn, in mb (Pyykkö, Mol. Phys. 116, 1328, 2018), the last good to 8%. The cores are frozen, so their polarisation is left out. The atoms described are any H, any hydroxyl's O, the nearest metal to any H on metal and, where electrons are trapped, the nearby metal or pair of metals whose spheres gain most s electrons in r²SCAN. Beside an H, those must also match the metals that hold the electrons in our DFT code. If that leaves no O or no metal, the most changed one is added, which is that within 4 Å whose 1s level the defect moves most, up or down. In, Ga and Zn count as bonded to O within 2.65, 2.35 and 2.5 Å, and to H within 2.45, 2.2 and 2.25, and H to O within 1.3.", "film's_making": "The film is modelled by 6 cubic, periodic and stoichiometric cells of 150 atoms, with no surface and no hydrogen of their own. A learned potential cooled each from a melt, at 30 K/ps from 1,900 to 700 K, at no pressure. Most compositions were cooled more slowly, but those like this one then tend to crystallise. 2 more of this film's cells were dropped for beginning to crystallise. r²SCAN relaxed the cells to zero pressure, though a cube keeps a shear stress of about 1 GPa, and aged them: it put a vacancy (neutral, and +2) or a proton at each O, or a hydride beside each metal atom, relaxed, undid that and relaxed again, and kept any form that was over 0.04 eV lower with no O–O or metal–metal bond. A wider search can still find lower ones. A sputtered or ALD film isn't made so, and its structure may differ.", "known_errors": "Against PySCF's r²SCAN with all electrons in 11 small molecules, the gradients at In, Ga and Zn were on average 10 to 12% too small with the usual potentials, and 2 to 4% with semicore ones, which free the next s and p shells. With either they were about 4% too small at O, and 3% too large at H. In four cells of amorphous InGaZnO₄, semicore potentials raised In's by 10%, Ga's by 9% and Zn's by 4%. No value here is corrected for that. In five defects' cells with the usual potentials, a cutoff of 600 eV or four k-points moved an element's in r²SCAN by under 1% on average. No larger cell was tried, and no second code has repeated a film.", "lab_check": "Against seven measured couplings of Zn, Ga and O in crystalline oxides and hydroxides, r²SCAN's median miss was 20%, which misses our bar of 15%, LAK's 20% and HSE06's 18%. r²SCAN's were 20 to 26% too small at three Ga, 43% at the one Zn, and up to 17% too large at three O. With semicore potentials, which we tried afterwards, its median miss was 18%. We found none at In or H, or in a film.", "series": "Quadrupole couplings: oxygen vacancies in amorphous In–Zn oxide (In:Zn = 1:5)", "cell": {"name": "cell 2, site 143", "atoms_with_no_defect": "In12 Zn60 O78", "side_Å": 12.24, "film's_density_g/cm³": 5.92}, "charge": "+2", "metals_about_the_vacant_site_in_the_perfect_film": "Zn4", "atoms_within_4_Å_of_the_defect_or_described_below,_by_their_numbers_in_this_cell,_xyz_in_Å": "the vacant site: 0.00 0.00 0.00; Zn 16: 1.47 0.71 1.12; O 99: 1.38 1.81 -0.59; O 147: -0.16 0.60 2.27; Zn 65: -1.16 -1.00 1.81; Zn 18: -0.56 2.19 -0.82; Zn 25: 1.14 -2.27 0.03; O 126: 0.74 -1.63 -1.81; O 91: -2.39 1.34 -0.34; O 118: 2.13 -1.13 1.39; O 100: -0.51 -2.70 1.21; Zn 15: -1.19 -1.81 -2.32; Zn 33: -3.12 -0.53 -0.39; Zn 32: 1.34 -0.21 -3.07; O 136: -3.02 -0.60 1.61; O 98: -2.51 -2.24 -1.00; Zn 37: -0.77 2.60 2.43; O 130: -0.51 3.53 0.71; Zn 46: -3.18 1.42 1.49; O 93: 2.25 2.32 2.02; Zn 64: 1.53 3.53 0.58; O 87: -1.26 2.63 -2.61", "about_this_form": ["The film doesn't go back once this defect is undone, so its changes include a lasting rearrangement."], "nuclei": [{"nucleus": "¹⁷O of atom 147", "is": "the most changed O within 4 Å", "neighbours_(and_how_many_O_each_metal_has)": "Zn at 1.94 Å (3 O), Zn at 2.00 Å (4 O), Zn at 2.00 Å (4 O), Zn at 2.09 Å (4 O)", "from_the_defect_Å": 2.35, "in_the_perfect_film": "Zn at 1.91 Å (4 O), Zn at 2.00 Å (4 O), Zn at 2.01 Å (4 O), Zn at 2.05 Å (4 O)", "moved_from_there_Å": 0.38, "in_the_perfect_film_in_r²SCAN": {"C_Q_MHz": 2.02, "η": 0.92}, "C_Q_MHz": {"r²SCAN": 2.53, "LAK": 2.5, "HSE06": 2.56}, "η": {"r²SCAN": 0.67, "LAK": 0.66, "HSE06": 0.68}}, {"nucleus": "⁶⁷Zn of atom 65", "is": "the most changed metal within 4 Å", "neighbours": "O at 1.91, 1.92 and 1.94 Å; nearest metal Zn at 2.99 Å", "from_the_defect_Å": 2.37, "in_the_perfect_film": "O at 1.95, 2.01, 2.02 and 2.05 Å; nearest metal Zn at 2.79 Å", "moved_from_there_Å": 0.4, "in_the_perfect_film_in_r²SCAN": {"C_Q_MHz": 21.7, "η": 0.4}, "C_Q_MHz": {"r²SCAN": 51.9, "LAK": 53.0, "HSE06": 52.5}, "η": {"r²SCAN": 0.11, "LAK": 0.1, "HSE06": 0.12}}], "other_atoms_within_4_Å": {"columns": "the atom (and its neighbours), its distance from the defect in Å, C_Q in MHz in the perfect film in r²SCAN, the same here in r²SCAN, LAK and HSE06, and η here in r²SCAN", "rows": ["Zn 16 (4 O) 1.98 -17.5 15.5 15.8 15.8 0.94", "O 99 (Zn4) 2.35 2.99 -2.81 -2.72 -2.87 0.91", "Zn 18 (4 O, was 5 O) 2.41 -18.0 22.5 23.0 23.0 0.59", "Zn 25 (4 O, was 5 O) 2.54 -11.0 -12.2 -12.5 -12.7 0.62", "O 126 (InZn3) 2.55 -1.98 -2.72 -2.54 -2.79 0.34", "O 91 (InZn3) 2.76 1.57 -1.03 -0.89 -1.07 0.62", "O 118 (InZn3) 2.78 1.82 -2.32 -2.24 -2.39 0.61", "O 100 (Zn4) 3.00 2.15 2.29 2.27 2.32 0.92", "Zn 15 (4 O) 3.17 18.3 -16.4 -16.6 -17.1 0.98", "Zn 33 (4 O) 3.19 -19.8 -15.4 -15.7 -16.1 0.87", "Zn 32 (4 O) 3.36 28.5 25.4 26.0 26.0 0.21", "O 136 (Zn4) 3.47 -2.14 1.83 1.76 1.89 0.88", "O 98 (Zn4) 3.52 -2.01 -2.45 -2.40 -2.50 0.25", "Zn 37 (4 O) 3.64 21.2 23.0 23.5 23.2 0.29", "O 130 (InZn3) 3.64 2.19 -1.66 -1.52 -1.82 0.81", "Zn 46 (4 O) 3.79 19.9 16.7 17.1 16.9 0.49", "O 93 (Zn4) 3.81 -1.67 2.12 2.07 2.20 0.29", "Zn 64 (4 O) 3.89 -14.3 -20.5 -20.9 -21.4 0.89", "O 87 (InZn3) 3.91 -1.38 2.38 2.33 2.33 0.39"]}, "run_times": ["r²SCAN ground state, with core levels and field gradients, in VASP, 2 runs (149 to 150 atoms): 463 to 599 s each on 16 vCPUs (Intel Xeon).", "LAK ground state, with core levels and field gradients, in VASP (149 atoms): 735 s on 16 vCPUs (AMD EPYC).", "HSE06 ground state, with core levels and field gradients, in VASP (149 atoms): 1,651 s on 16 vCPUs (AMD EPYC)."]}